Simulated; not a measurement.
{"formula": "K2WBr4Cl2", "space_group": "C2/m", "property": "relaxed structure and formation energy", "method": {"name": "r²SCAN+U+rVV10 (U = 3 eV on W)", "program": "dft", "known_error": "On oxides and halides with a U in our tests, it missed measured formation enthalpies by 0.03 eV per atom and volumes by 2% on average. Its competing phases and elements may have used any of our builds. Put on one zero, their energies agreed within 0.13 meV per atom in nine of ten, but about one magnetic run in fifty ended in another state."}, "notes": ["The values with spin–orbit coupling rest on a further run, with no atom moved and the spins started along c. All the others leave it out.", "The hull is built from a list of measured and predicted phases of these elements, in the same method. Most of those were relaxed by a learned potential and then loosely by DFT, which in a few left the potential's cell as it was.", "The energies of the metals with a U, and of O₂, F₂ and Cl₂, each have a shift that is fitted to measured formation enthalpies.", "The formation energy is relative to bcc K, W's fitted energy, solid Br₂ and Cl₂'s fitted energy.", "Our list of phases has no other structure of this formula, so none was compared.", "Its gap is called direct or indirect in the zone of the magnetic cell, which is twice as large as the crystal's primitive cell and folds its bands.", "The formation energy isn't corrected for spin–orbit coupling.", "The magnetic orders were compared without spin–orbit coupling, which is strong on W, and can change which is lowest.", "r²SCAN+U+rVV10 can choose the wrong magnetic order, or give one to a crystal that really has none."], "caution": "Some of these results are doubtful; see the notes after them.", "values": {"formation_energy_eV_per_atom": -1.386, "energy_above_hull_meV_per_atom": 1, "band_gap_eV": 1.47, "gap_is_direct": false, "least_direct_gap_eV": 1.73, "density_g_per_cm3": 4.13, "volume_Å3_per_atom": 29.13, "magnetic_order": "antiferromagnetic", "kind_of_order_is_decided_in_this_method": true, "net_moment_μB_per_formula_unit": 0.0, "band_gap_with_spin_orbit_eV": 1.46, "dimensions_of_bonding": 3, "is_polar": false, "nearest_neighbours_Å": {"W–Cl": 2.37, "W–Br": 2.56, "K–Cl": 3.2}, "neighbours": {"K": "3 Cl (1 at 3.20 and 2 at 3.67 Å) and 8 Br (4 at 3.45, 2 at 3.64 and 2 at 3.69 Å) [1 more Cl at 4.32 Å]", "W": "2 Cl at 2.37 Å and 4 Br at 2.56 Å [WCl₂Br₄ octahedron]", "Br": "1 W at 2.56 Å and 4 K (2 at 3.45, 1 at 3.64 and 1 at 3.69 Å)", "Cl": "1 W at 2.37 Å and 3 K (1 at 3.20 and 2 at 3.67 Å)"}, "lowest_mixture_of_other_formulas": [{"formula": "K2WBr6", "space_group": "I4/m", "share_of_atoms": 0.667, "formation_energy_eV_per_atom": -1.257, "structure_is_from": "our own calculations"}, {"formula": "K2WCl6", "space_group": "Fm-3m", "share_of_atoms": 0.333, "formation_energy_eV_per_atom": -1.645, "structure_is_from": "the Materials Project"}], "energy_above_that_mixture_meV_per_atom": 1}, "structure": {"cell": {"a": 12.202, "b": 7.336, "c": 7.517, "beta": 128.8}, "sites": [["K", "4i", 0.2487, 0, 0.7727], ["W", "2a", 0, 0, 0], ["Br", "8j", 0.0319, 0.2451, 0.2723], ["Cl", "4i", 0.2456, 0, 0.1948]], "relaxed_in": "r²SCAN+U+rVV10 (U = 3 eV on W)", "before_relaxation": {"source": "a calculated one, made by putting other elements into a structure from the Materials Project or the Crystallography Open Database and relaxing it with the learned potential PET-OMat", "space_group": "C2/m", "cell": {"a": 12.746, "b": 7.474, "c": 7.481, "beta": 125.39}, "sites": [["K", "4i", 0.2472, 0, 0.7531], ["W", "2a", 0, 0, 0], ["Br", "8j", 0.0312, 0.2418, 0.2694], ["Cl", "4i", 0.2255, 0, 0.1651]]}}, "notes_on_the_results": {"notes": ["DFT reaches this structure both by itself and after a learned potential has taken the relaxation's first steps. No distortion of lower symmetry was looked for, except any that an order of spins or orbitals brings, so the crystal may be unstable against one.", "Occupations of the d shells' natural orbitals, out of 1 for each spin, with U = 3 eV on W: W, majority 0.99 × 2, 0.43, 0.42, 0.25 and minority 0.38, 0.37, 0.18, 0.15, 0.13.", "The electrons with a U may settle in several states, and this is the lowest that a search found in this cell.", "The gap in r²SCAN+U+rVV10 may be too narrow, but a U on Mo or W can also open a gap in a crystal that is really a metal."]}, "run_times": {"relaxation_and_ground_state": ["The learned potential PET-MAD, first guess at the structure, which DFT may not use (9 atoms): 14 s on 4 vCPUs (AMD EPYC).", "r²SCAN+U+rVV10 single point, 9 runs (9 atoms): from 8 s (36 k-points, light settings) to 21 s (36 k-points, spin-polarised, light settings) on 4 vCPUs, summing to 2.3 min.", "r²SCAN+U+rVV10 single point, 16 runs (spin-polarised): from 6 s (18 atoms, 18 k-points, light settings) to 17 s (9 atoms, 120 k-points, light settings) on 16 vCPUs, summing to 2.8 min.", "r²SCAN+U+rVV10 search for the lowest filling of the orbitals, 3 runs (spin-polarised, light settings): from 78 s (18 atoms, 4 k-points) to 3.9 min (9 atoms, 2×2×2 k-mesh) on 4 vCPUs (Intel Xeon), summing to 7.9 min.", "r²SCAN+U+rVV10 relaxation, 3 runs (9 atoms, spin-polarised): from 5 s (24 k-points, 2 steps) to 11 s (36 k-points, 6 steps) on 16 vCPUs (AMD EPYC), summing to 26 s.", "r²SCAN+U+rVV10 single point with band energies, 4 runs (18 atoms, spin-polarised): from 8 s (12 k-points, bands at 13 k-points) to 75 s (72 k-points, bands at 88 k-points) on 16 vCPUs, summing to 3.4 min.", "r²SCAN+U+rVV10+SOC single point with band energies (18 atoms, 12 k-points, bands at 13 k-points): 24 s on 16 vCPUs (AMD EPYC).", "Together these used 2.6 vCPU-hours."]}}